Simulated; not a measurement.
{"material": "amorphous La₀.₅Si₀.₅O₁.₀₇N₀.₄₆ on GaN", "family": "amorphous insulators on GaN and silicon carbide", "design": {"channel": "GaN", "host": "La", "guest": "Si", "share": 0.5, "nitrogen": 0.3}, "what": "one periodic stack of amorphous La₀.₅Si₀.₅O₁.₀₇N₀.₄₆ and GaN(0001), with two interfaces", "formula": "Ga120La22H18N142O53Si22", "method": "Quenched from the melt with the learned potential PET-MAD, and partly relaxed in r²SCAN with the channel's inner planes held. The barriers use this stack's line-up, HSE06 edges for the channel, and dielectric-dependent PBE0 edges for the vibrating glass. The channel is two mirrored halves, whose backs are capped with hydrogen and face each other across a gap.", "check_against_measurements": {"summary": "Barriers for holes were compared with 18 photoemission values from three groups, mostly of simple oxides on GaN. A change of insulator within one group's values was 0.63 eV off, against 1.03 eV for predicting no change, but among the metal oxides alone it was hardly better than predicting no change. Barriers for electrons failed the same check (1.6 eV off, no better than no change), and oxynitrides, the interface's own dipole and the other properties are unchecked.", "properties": {"barrier for holes": {"bar": "missed, with an error in a change of 0.63 eV, where 0.5 was allowed and predicting no change gives 1.03", "least_change_taken_as_resolved": "0.65 eV"}}, "failed": {"barrier for electrons": "an error in a change of 1.63 eV, against a bar of 0.50 and 1.60 for predicting no change"}}, "known_limit": "Against 12 measured cases on GaN and SiC, ten of this method's conduction edges were within about 0.8 eV, as often high as low. MgO's was about 3 eV too low, and that of an oxide of Al and Ti 1.5 eV too high. So a change in the barrier for electrons between insulators was no better than predicting none.", "caveats": ["By our own rule, a cell is partly crystallised if its cations' strongest Bragg peak is over half a perfect crystal's. Glassy ones have 0.15 to 0.4 of it, and some lie between.", "The hybrid's gaps of these glasses can miss those of real films by about 2 eV either way. Silica's is 9.9 eV against a measured 8.9 (Afanas'ev and Stesmans, 2000), and MgO's barriers on GaN are 2.3 eV for holes and 0.1 for electrons, against a measured 1.2 and 2.8 (Supardan and colleagues, 2019)."], "against_photoemission": "This very pair wasn't compared. In the check's La₂O₃ on GaN, the barrier for holes is 0.97 eV below one group's measured value. In the check's SiO₂ on GaN, the barrier for holes is within 0.1 eV of the median of 2 series of measurements (whose values span 1.2 eV). Nitrogen moves the valence edge, and this design may miss by another amount.", "quench_ps": 13.8, "partly_crystallised": false, "strongest_bragg_peak_of_the_cations": 0.31, "barriers_ev": {"electrons": 1.034, "holes": 0.776}, "r2scan_gap_at_one_k_point_ev": 0.01, "largest_force_left_ev_angstrom": 0.391, "structure_from_learned_potential": {"lattice_angstrom": [[9.567, 5.524, 0.0], [-9.567, 5.524, 0.0], [0.0, 0.0, 47.385]], "sites_fractional": [["Ga", 0.9955, 0.4942, 0.5925], ["Ga", 0.1649, 0.8281, 0.5903], ["Ga", 0.0012, 0.0014, 0.584], ["Ga", 0.1702, 0.3353, 0.5934], ["Ga", 0.3376, 0.6707, 0.5883], ["Ga", 0.328, 0.1574, 0.596], ["Ga", 0.4995, 0.5006, 0.5895], ["Ga", 0.6685, 0.833, 0.5906], ["Ga", 0.5019, 0.0016, 0.592], ["Ga", 0.6645, 0.338, 0.592], ["Ga", 0.8326, 0.6669, 0.5889], ["Ga", 0.8366, 0.1687, 0.5955], ["N", 0.1648, 0.6619, 0.5781], ["N", 0.3325, 0.9974, 0.5798], ["N", 0.1701, 0.1683, 0.5796], ["N", 0.3334, 0.5005, 0.5781], ["N", 0.5049, 0.8383, 0.5772], ["N", 0.4926, 0.3265, 0.5797], ["N", 0.6665, 0.6679, 0.5773], ["N", 0.8338, 0.0024, 0.5792], ["N", 0.6692, 0.1709, 0.5809], ["N", 0.8313, 0.4981, 0.5775], ["N", 0.0009, 0.834, 0.5773], ["N", 0.0018, 0.3308, 0.5797], ["Ga", 0.1657, 0.6653, 0.5367], ["Ga", 0.3338, 0.0005, 0.5376], ["Ga", 0.17, 0.1695, 0.5368], ["Ga", 0.333, 0.4996, 0.5366], ["Ga", 0.5007, 0.8345, 0.5362], ["Ga", 0.4991, 0.3316, 0.5375], ["Ga", 0.6665, 0.6669, 0.5361], ["Ga", 0.8316, 0.001, 0.5365], ["Ga", 0.6676, 0.1677, 0.538], ["Ga", 0.8331, 0.4988, 0.5366], ["Ga", 0.0002, 0.832, 0.5355], ["Ga", 0.0002, 0.3329, 0.5379], ["N", 0.0, 0.5, 0.5238], ["N", 0.1667, 0.8333, 0.5238], ["N", 0.0, 0.0, 0.5238], ["N", 0.1667, 0.3333, 0.5238], ["N", 0.3333, 0.6667, 0.5238], ["N", 0.3333, 0.1667, 0.5238], ["N", 0.5, 0.5, 0.5238], ["N", 0.6667, 0.8333, 0.5238], ["N", 0.5, 0.0, 0.5238], ["N", 0.6667, 0.3333, 0.5238], ["N", 0.8333, 0.6667, 0.5238], ["N", 0.8333, 0.1667, 0.5238], ["Ga", 0.0, 0.5, 0.4825], ["Ga", 0.1667, 0.8333, 0.4825], ["Ga", 0.0, 0.0, 0.4825], ["Ga", 0.1667, 0.3333, 0.4825], ["Ga", 0.3333, 0.6667, 0.4825], ["Ga", 0.3333, 0.1667, 0.4825], ["Ga", 0.5, 0.5, 0.4825], ["Ga", 0.6667, 0.8333, 0.4825], ["Ga", 0.5, 0.0, 0.4825], ["Ga", 0.6667, 0.3333, 0.4825], ["Ga", 0.8333, 0.6667, 0.4825], ["Ga", 0.8333, 0.1667, 0.4825], ["N", 0.1667, 0.6667, 0.469], ["N", 0.3333, 1.0, 0.469], ["N", 0.1667, 0.1667, 0.469], ["N", 0.3333, 0.5, 0.469], ["N", 0.5, 0.8333, 0.469], ["N", 0.5, 0.3333, 0.469], ["N", 0.6667, 0.6667, 0.469], ["N", 0.8333, 1.0, 0.469], ["N", 0.6667, 0.1667, 0.469], ["N", 0.8333, 0.5, 0.469], ["N", 0.0, 0.8333, 0.469], ["N", 1.0, 0.3333, 0.469], ["Ga", 0.1667, 0.6667, 0.4277], ["Ga", 0.3333, 1.0, 0.4277], ["Ga", 0.1667, 0.1667, 0.4277], ["Ga", 0.3333, 0.5, 0.4277], ["Ga", 0.5, 0.8333, 0.4277], ["Ga", 0.5, 0.3333, 0.4277], ["Ga", 0.6667, 0.6667, 0.4277], ["Ga", 0.8333, 1.0, 0.4277], ["Ga", 0.6667, 0.1667, 0.4277], ["Ga", 0.8333, 0.5, 0.4277], ["Ga", 0.0, 0.8333, 0.4277], ["Ga", 1.0, 0.3333, 0.4277], ["N", 0.0, 0.5, 0.4142], ["N", 0.1667, 0.8333, 0.4142], ["N", 0.0, 0.0, 0.4142], ["N", 0.1667, 0.3333, 0.4142], ["N", 0.3333, 0.6667, 0.4142], ["N", 0.3333, 0.1667, 0.4142], ["N", 0.5, 0.5, 0.4142], ["N", 0.6667, 0.8333, 0.4142], ["N", 0.5, 0.0, 0.4142], ["N", 0.6667, 0.3333, 0.4142], ["N", 0.8333, 0.6667, 0.4142], ["N", 0.8333, 0.1667, 0.4142], ["Ga", 0.0, 0.5, 0.3729], ["Ga", 0.1667, 0.8333, 0.3729], ["Ga", 0.0, 0.0, 0.3729], ["Ga", 0.1667, 0.3333, 0.3729], ["Ga", 0.3333, 0.6667, 0.3729], ["Ga", 0.3333, 0.1667, 0.3729], ["Ga", 0.5, 0.5, 0.3729], ["Ga", 0.6667, 0.8333, 0.3729], ["Ga", 0.5, 0.0, 0.3729], ["Ga", 0.6667, 0.3333, 0.3729], ["Ga", 0.8333, 0.6667, 0.3729], ["Ga", 0.8333, 0.1667, 0.3729], ["N", 0.1667, 0.6667, 0.3594], ["N", 0.3333, 1.0, 0.3594], ["N", 0.1667, 0.1667, 0.3594], ["N", 0.3333, 0.5, 0.3594], ["N", 0.5, 0.8333, 0.3594], ["N", 0.5, 0.3333, 0.3594], ["N", 0.6667, 0.6667, 0.3594], ["N", 0.8333, 1.0, 0.3594], ["N", 0.6667, 0.1667, 0.3594], ["N", 0.8333, 0.5, 0.3594], ["N", 0.0, 0.8333, 0.3594], ["N", 1.0, 0.3333, 0.3594], ["H", 0.3333, 1.0, 0.3378], ["H", 0.1667, 0.1667, 0.3378], ["H", 0.3333, 0.5, 0.3378], ["H", 0.5, 0.8333, 0.3378], ["H", 0.6667, 0.6667, 0.3378], ["H", 0.6667, 0.1667, 0.3378], ["H", 0.8333, 0.5, 0.3378], ["H", 0.0, 0.8333, 0.3378], ["H", 1.0, 0.3333, 0.3378], ["Ga", 0.0133, 0.5004, 0.0015], ["Ga", 0.1645, 0.8347, 0.0], ["Ga", 0.0035, 0.0056, 0.999], ["Ga", 0.1722, 0.333, 0.0009], ["Ga", 0.3382, 0.67, 0.0008], ["Ga", 0.3309, 0.1659, 0.0024], ["Ga", 0.5003, 0.5022, 0.0124], ["Ga", 0.675, 0.8319, 0.9979], ["Ga", 0.4977, 0.0008, 0.9976], ["Ga", 0.6637, 0.3291, 0.9998], ["Ga", 0.8307, 0.6564, 0.9991], ["Ga", 0.8341, 0.1718, 0.9992], ["N", 0.1719, 0.6704, 0.014], ["N", 0.3325, 0.999, 0.0141], ["N", 0.1669, 0.1672, 0.0151], ["N", 0.3328, 0.5029, 0.0156], ["N", 0.5073, 0.8364, 0.0112], ["N", 0.501, 0.334, 0.0155], ["N", 0.6708, 0.6679, 0.0149], ["N", 0.835, 0.0033, 0.0121], ["N", 0.6643, 0.1644, 0.0135], ["N", 0.8385, 0.4939, 0.0124], ["N", 0.9939, 0.8315, 0.0123], ["N", 0.0044, 0.3311, 0.0139], ["Ga", 0.1672, 0.6676, 0.0552], ["Ga", 0.3337, 0.999, 0.0549], ["Ga", 0.1661, 0.1663, 0.0556], ["Ga", 0.3298, 0.5002, 0.0569], ["Ga", 0.5018, 0.8349, 0.0538], ["Ga", 0.5003, 0.3302, 0.0568], ["Ga", 0.671, 0.671, 0.0564], ["Ga", 0.8341, 0.0012, 0.0539], ["Ga", 0.6662, 0.1655, 0.0545], ["Ga", 0.834, 0.4991, 0.0545], ["Ga", 0.9997, 0.834, 0.0541], ["Ga", 0.9997, 0.3322, 0.055], ["N", 0.0, 0.5, 0.0683], ["N", 0.1667, 0.8333, 0.0683], ["N", 0.0, 0.0, 0.0683], ["N", 0.1667, 0.3333, 0.0683], ["N", 0.3333, 0.6667, 0.0683], ["N", 0.3333, 0.1667, 0.0683], ["N", 0.5, 0.5, 0.0683], ["N", 0.6667, 0.8333, 0.0683], ["N", 0.5, 0.0, 0.0683], ["N", 0.6667, 0.3333, 0.0683], ["N", 0.8333, 0.6667, 0.0683], ["N", 0.8333, 0.1667, 0.0683], ["Ga", 0.0, 0.5, 0.1096], ["Ga", 0.1667, 0.8333, 0.1096], ["Ga", 0.0, 0.0, 0.1096], ["Ga", 0.1667, 0.3333, 0.1096], ["Ga", 0.3333, 0.6667, 0.1096], ["Ga", 0.3333, 0.1667, 0.1096], ["Ga", 0.5, 0.5, 0.1096], ["Ga", 0.6667, 0.8333, 0.1096], ["Ga", 0.5, 0.0, 0.1096], ["Ga", 0.6667, 0.3333, 0.1096], ["Ga", 0.8333, 0.6667, 0.1096], ["Ga", 0.8333, 0.1667, 0.1096], ["N", 0.1667, 0.6667, 0.1231], ["N", 0.3333, 1.0, 0.1231], ["N", 0.1667, 0.1667, 0.1231], ["N", 0.3333, 0.5, 0.1231], ["N", 0.5, 0.8333, 0.1231], ["N", 0.5, 0.3333, 0.1231], ["N", 0.6667, 0.6667, 0.1231], ["N", 0.8333, 1.0, 0.1231], ["N", 0.6667, 0.1667, 0.1231], ["N", 0.8333, 0.5, 0.1231], ["N", 0.0, 0.8333, 0.1231], ["N", 1.0, 0.3333, 0.1231], ["Ga", 0.1667, 0.6667, 0.1644], ["Ga", 0.3333, 1.0, 0.1644], ["Ga", 0.1667, 0.1667, 0.1644], ["Ga", 0.3333, 0.5, 0.1644], ["Ga", 0.5, 0.8333, 0.1644], ["Ga", 0.5, 0.3333, 0.1644], ["Ga", 0.6667, 0.6667, 0.1644], ["Ga", 0.8333, 1.0, 0.1644], ["Ga", 0.6667, 0.1667, 0.1644], ["Ga", 0.8333, 0.5, 0.1644], ["Ga", 0.0, 0.8333, 0.1644], ["Ga", 1.0, 0.3333, 0.1644], ["N", 0.0, 0.5, 0.1779], ["N", 0.1667, 0.8333, 0.1779], ["N", 0.0, 0.0, 0.1779], ["N", 0.1667, 0.3333, 0.1779], ["N", 0.3333, 0.6667, 0.1779], ["N", 0.3333, 0.1667, 0.1779], ["N", 0.5, 0.5, 0.1779], ["N", 0.6667, 0.8333, 0.1779], ["N", 0.5, 0.0, 0.1779], ["N", 0.6667, 0.3333, 0.1779], ["N", 0.8333, 0.6667, 0.1779], ["N", 0.8333, 0.1667, 0.1779], ["Ga", 0.0, 0.5, 0.2192], ["Ga", 0.1667, 0.8333, 0.2192], ["Ga", 0.0, 0.0, 0.2192], ["Ga", 0.1667, 0.3333, 0.2192], ["Ga", 0.3333, 0.6667, 0.2192], ["Ga", 0.3333, 0.1667, 0.2192], ["Ga", 0.5, 0.5, 0.2192], ["Ga", 0.6667, 0.8333, 0.2192], ["Ga", 0.5, 0.0, 0.2192], ["Ga", 0.6667, 0.3333, 0.2192], ["Ga", 0.8333, 0.6667, 0.2192], ["Ga", 0.8333, 0.1667, 0.2192], ["N", 0.1667, 0.6667, 0.2327], ["N", 0.3333, 1.0, 0.2327], ["N", 0.1667, 0.1667, 0.2327], ["N", 0.3333, 0.5, 0.2327], ["N", 0.5, 0.8333, 0.2327], ["N", 0.5, 0.3333, 0.2327], ["N", 0.6667, 0.6667, 0.2327], ["N", 0.8333, 1.0, 0.2327], ["N", 0.6667, 0.1667, 0.2327], ["N", 0.8333, 0.5, 0.2327], ["N", 0.0, 0.8333, 0.2327], ["N", 1.0, 0.3333, 0.2327], ["H", 0.3333, 1.0, 0.2543], ["H", 0.1667, 0.1667, 0.2543], ["H", 0.3333, 0.5, 0.2543], ["H", 0.5, 0.8333, 0.2543], ["H", 0.6667, 0.6667, 0.2543], ["H", 0.6667, 0.1667, 0.2543], ["H", 0.8333, 0.5, 0.2543], ["H", 0.0, 0.8333, 0.2543], ["H", 1.0, 0.3333, 0.2543], ["N", 0.9887, 0.6831, 0.6755], ["Si", 0.6737, 0.5287, 0.6418], ["N", 0.1363, 0.4105, 0.8027], ["O", 0.6636, 0.7672, 0.8752], ["O", 0.6969, 0.2809, 0.7158], ["O", 0.139, 0.9531, 0.8314], ["O", 0.1226, 0.1982, 0.741], ["O", 0.6572, 0.3735, 0.634], ["N", 0.0478, 0.9433, 0.7006], ["O", 0.2093, 0.6881, 0.7011], ["O", 0.0071, 0.8011, 0.7721], ["N", 0.8673, 0.7831, 0.912], ["N", 0.5034, 0.0667, 0.75], ["La", 0.744, 0.119, 0.8591], ["Si", 0.616, 0.604, 0.7982], ["Si", 0.7391, 0.6806, 0.8859], ["O", 0.689, 0.8119, 0.7068], ["O", 0.6567, 0.8388, 0.6304], ["La", 0.3181, 0.1673, 0.7343], ["O", 0.6293, 0.2642, 0.8008], ["N", 0.3353, 0.1863, 0.9623], ["Si", 0.1887, 0.1883, 0.9485], ["O", 0.1356, 0.8721, 0.8903], ["O", 0.0416, 0.0592, 0.9607], ["La", 0.3695, 0.3297, 0.6613], ["Si", 0.5409, 0.143, 0.8952], ["La", 0.2331, 0.9314, 0.6714], ["Si", 0.2146, 0.0815, 0.8079], ["O", 0.1201, 0.7921, 0.6288], ["N", 0.6184, 0.3162, 0.9603], ["O", 0.6655, 0.5656, 0.6745], ["La", 0.8467, 0.4132, 0.9368], ["La", 0.9635, 0.7019, 0.818], ["O", 0.9268, 0.4842, 0.8047], ["La", 0.6758, 0.0618, 0.7854], ["O", 0.2719, 0.5728, 0.7461], ["O", 0.7504, 0.6138, 0.7831], ["Si", 0.5686, 0.121, 0.7171], ["O", 0.4208, 0.9186, 0.7982], ["La", 0.3207, 0.6458, 0.7974], ["N", 0.3652, 0.2054, 0.8229], ["Si", 0.5046, 0.3015, 0.801], ["O", 0.8538, 0.0678, 0.8916], ["La", 0.5233, 0.451, 0.9441], ["O", 0.5765, 0.8978, 0.8411], ["O", 0.6517, 0.0391, 0.7042], ["Si", 0.9809, 0.7326, 0.8933], ["La", 0.9559, 0.9683, 0.7505], ["N", 0.4786, 0.0125, 0.9572], ["Si", 0.023, 0.6, 0.7007], ["O", 0.4537, 0.363, 0.7084], ["La", 0.0783, 0.3631, 0.7322], ["Si", 0.5145, 0.8384, 0.6393], ["O", 0.4628, 0.7948, 0.7262], ["Si", 0.2946, 0.7153, 0.731], ["O", 0.1508, 0.82, 0.962], ["O", 0.3726, 0.6995, 0.6278], ["O", 0.7649, 0.9591, 0.7641], ["O", 0.0056, 0.6128, 0.9072], ["La", 0.0483, 0.0495, 0.8815], ["O", 0.4605, 0.1951, 0.9163], ["O", 0.1927, 0.7013, 0.8371], ["O", 0.3036, 0.1284, 0.6353], ["Si", 0.9783, 0.6476, 0.6404], ["La", 0.2664, 0.804, 0.9293], ["N", 0.2631, 0.0354, 0.778], ["La", 0.7864, 0.2906, 0.6614], ["O", 0.2797, 0.4539, 0.6934], ["O", 0.5349, 0.1806, 0.8629], ["N", 0.247, 0.798, 0.755], ["O", 0.8409, 0.1722, 0.6342], ["O", 0.6622, 0.73, 0.8214], ["La", 0.8476, 0.812, 0.6727], ["N", 0.217, 0.3527, 0.9605], ["O", 0.0958, 0.1315, 0.8031], ["Si", 0.2003, 0.4908, 0.9485], ["O", 0.1968, 0.1925, 0.9143], ["La", 0.1941, 0.5248, 0.6563], ["O", 0.059, 0.4896, 0.962], ["N", 0.4046, 0.6022, 0.8485], ["N", 0.1322, 0.9094, 0.7202], ["O", 0.993, 0.4423, 0.6917], ["Si", 0.3605, 0.9618, 0.7702], ["La", 0.7544, 0.4206, 0.7586], ["Si", 0.0819, 0.7753, 0.7452], ["O", 0.8256, 0.1992, 0.9605], ["N", 0.8324, 0.6593, 0.6294], ["La", 0.3434, 0.9406, 0.8459], ["O", 0.2078, 0.5184, 0.9148], ["La", 0.4088, 0.3724, 0.8592], ["O", 0.4411, 0.0924, 0.6957], ["Si", 0.9613, 0.3606, 0.7989], ["O", 0.2075, 0.3555, 0.6321], ["N", 0.9787, 0.4991, 0.6325], ["Si", 0.4704, 0.1597, 0.951], ["Si", 0.8048, 0.7555, 0.9454], ["O", 0.4927, 0.342, 0.7682], ["O", 0.4958, 0.813, 0.6734], ["N", 0.981, 0.6041, 0.7345], ["Si", 0.5852, 0.8724, 0.7024], ["O", 0.3297, 0.6402, 0.9614], ["N", 0.8654, 0.6796, 0.8652], ["Si", 0.5667, 0.7457, 0.8469], ["O", 0.8893, 0.2982, 0.7676], ["O", 0.4742, 0.973, 0.8958], ["La", 0.4885, 0.5568, 0.7249], ["O", 0.5559, 0.4589, 0.8179], ["Si", 0.0828, 0.2543, 0.8215], ["La", 0.1742, 0.5156, 0.8654], ["O", 0.5005, 0.606, 0.7777], ["N", 0.7126, 0.824, 0.9582], ["O", 0.6124, 0.5303, 0.8984], ["N", 0.7843, 0.6091, 0.9599], ["O", 0.5288, 0.5134, 0.6287], ["N", 0.1564, 0.2794, 0.8542], ["La", 0.7039, 0.0135, 0.9328], ["O", 0.7062, 0.2148, 0.9045], ["O", 0.5044, 0.9761, 0.6315], ["N", 0.9046, 0.2165, 0.8214]]}, "structure_after_r2scan": {"lattice_angstrom": [[9.567, 5.524, 0.0], [-9.567, 5.524, 0.0], [0.0, 0.0, 47.385]], "sites_fractional": [["Ga", 0.9952, 0.4905, 0.5929], ["Ga", 0.1624, 0.8255, 0.5904], ["Ga", 0.9985, 0.9956, 0.5931], ["Ga", 0.1696, 0.3301, 0.5945], ["Ga", 0.3327, 0.664, 0.5885], ["Ga", 0.3255, 0.1567, 0.5968], ["Ga", 0.4971, 0.4957, 0.5894], ["Ga", 0.6662, 0.8297, 0.5913], ["Ga", 0.4987, 0.9951, 0.5927], ["Ga", 0.6632, 0.3308, 0.5903], ["Ga", 0.8325, 0.6644, 0.5882], ["Ga", 0.8345, 0.1635, 0.5946], ["N", 0.1631, 0.6596, 0.5777], ["N", 0.3315, 0.9951, 0.5801], ["N", 0.1662, 0.163, 0.5799], ["N", 0.3318, 0.4963, 0.5778], ["N", 0.5014, 0.8325, 0.5773], ["N", 0.4917, 0.3231, 0.5789], ["N", 0.6645, 0.6646, 0.5771], ["N", 0.8318, 0.9974, 0.5793], ["N", 0.6655, 0.1635, 0.58], ["N", 0.8309, 0.4938, 0.5769], ["N", 0.9999, 0.832, 0.5771], ["N", 0.0015, 0.3276, 0.5796], ["Ga", 0.1653, 0.6653, 0.5369], ["Ga", 0.3335, 0.0005, 0.5382], ["Ga", 0.1672, 0.1666, 0.5384], ["Ga", 0.3323, 0.4985, 0.5369], ["Ga", 0.5008, 0.8341, 0.5367], ["Ga", 0.498, 0.3307, 0.5376], ["Ga", 0.6662, 0.667, 0.5364], ["Ga", 0.8337, 0.0003, 0.5378], ["Ga", 0.667, 0.166, 0.538], ["Ga", 0.8336, 0.4988, 0.5366], ["Ga", 0.0004, 0.8344, 0.5365], ["Ga", 0.0007, 0.3325, 0.5383], ["N", 0.0, 0.5, 0.5238], ["N", 0.1667, 0.8333, 0.5238], ["N", 0.0, 0.0, 0.5238], ["N", 0.1667, 0.3333, 0.5238], ["N", 0.3333, 0.6667, 0.5238], ["N", 0.3333, 0.1667, 0.5238], ["N", 0.5, 0.5, 0.5238], ["N", 0.6667, 0.8333, 0.5238], ["N", 0.5, 0.0, 0.5238], ["N", 0.6667, 0.3333, 0.5238], ["N", 0.8333, 0.6667, 0.5238], ["N", 0.8333, 0.1667, 0.5238], ["Ga", 0.0, 0.5, 0.4825], ["Ga", 0.1667, 0.8333, 0.4825], ["Ga", 0.0, 0.0, 0.4825], ["Ga", 0.1667, 0.3333, 0.4825], ["Ga", 0.3333, 0.6667, 0.4825], ["Ga", 0.3333, 0.1667, 0.4825], ["Ga", 0.5, 0.5, 0.4825], ["Ga", 0.6667, 0.8333, 0.4825], ["Ga", 0.5, 0.0, 0.4825], ["Ga", 0.6667, 0.3333, 0.4825], ["Ga", 0.8333, 0.6667, 0.4825], ["Ga", 0.8333, 0.1667, 0.4825], ["N", 0.1667, 0.6667, 0.469], ["N", 0.3333, 1.0, 0.469], ["N", 0.1667, 0.1667, 0.469], ["N", 0.3333, 0.5, 0.469], ["N", 0.5, 0.8333, 0.469], ["N", 0.5, 0.3333, 0.469], ["N", 0.6667, 0.6667, 0.469], ["N", 0.8333, 1.0, 0.469], ["N", 0.6667, 0.1667, 0.469], ["N", 0.8333, 0.5, 0.469], ["N", 0.0, 0.8333, 0.469], ["N", 1.0, 0.3333, 0.469], ["Ga", 0.1667, 0.6667, 0.4277], ["Ga", 0.3333, 1.0, 0.4277], ["Ga", 0.1667, 0.1667, 0.4277], ["Ga", 0.3333, 0.5, 0.4277], ["Ga", 0.5, 0.8333, 0.4277], ["Ga", 0.5, 0.3333, 0.4277], ["Ga", 0.6667, 0.6667, 0.4277], ["Ga", 0.8333, 1.0, 0.4277], ["Ga", 0.6667, 0.1667, 0.4277], ["Ga", 0.8333, 0.5, 0.4277], ["Ga", 0.0, 0.8333, 0.4277], ["Ga", 1.0, 0.3333, 0.4277], ["N", 0.0, 0.5, 0.4142], ["N", 0.1667, 0.8333, 0.4142], ["N", 0.0, 0.0, 0.4142], ["N", 0.1667, 0.3333, 0.4142], ["N", 0.3333, 0.6667, 0.4142], ["N", 0.3333, 0.1667, 0.4142], ["N", 0.5, 0.5, 0.4142], ["N", 0.6667, 0.8333, 0.4142], ["N", 0.5, 0.0, 0.4142], ["N", 0.6667, 0.3333, 0.4142], ["N", 0.8333, 0.6667, 0.4142], ["N", 0.8333, 0.1667, 0.4142], ["Ga", 0.0, 0.5, 0.3729], ["Ga", 0.1667, 0.8333, 0.3729], ["Ga", 0.0, 0.0, 0.3729], ["Ga", 0.1667, 0.3333, 0.3729], ["Ga", 0.3333, 0.6667, 0.3729], ["Ga", 0.3333, 0.1667, 0.3729], ["Ga", 0.5, 0.5, 0.3729], ["Ga", 0.6667, 0.8333, 0.3729], ["Ga", 0.5, 0.0, 0.3729], ["Ga", 0.6667, 0.3333, 0.3729], ["Ga", 0.8333, 0.6667, 0.3729], ["Ga", 0.8333, 0.1667, 0.3729], ["N", 0.1667, 0.6667, 0.3594], ["N", 0.3333, 1.0, 0.3594], ["N", 0.1667, 0.1667, 0.3594], ["N", 0.3333, 0.5, 0.3594], ["N", 0.5, 0.8333, 0.3594], ["N", 0.5, 0.3333, 0.3594], ["N", 0.6667, 0.6667, 0.3594], ["N", 0.8333, 1.0, 0.3594], ["N", 0.6667, 0.1667, 0.3594], ["N", 0.8333, 0.5, 0.3594], ["N", 0.0, 0.8333, 0.3594], ["N", 1.0, 0.3333, 0.3594], ["H", 0.3333, 1.0, 0.3378], ["H", 0.1667, 0.1667, 0.3378], ["H", 0.3333, 0.5, 0.3378], ["H", 0.5, 0.8333, 0.3378], ["H", 0.6667, 0.6667, 0.3378], ["H", 0.6667, 0.1667, 0.3378], ["H", 0.8333, 0.5, 0.3378], ["H", 0.0, 0.8333, 0.3378], ["H", 1.0, 0.3333, 0.3378], ["Ga", 0.0117, 0.5028, 0.0018], ["Ga", 0.1638, 0.8367, 0.9998], ["Ga", 0.0041, 0.009, 0.9983], ["Ga", 0.1737, 0.3383, 0.0008], ["Ga", 0.3374, 0.6707, 0.0004], ["Ga", 0.3327, 0.1711, 0.0021], ["Ga", 0.5018, 0.5046, 0.0029], ["Ga", 0.6738, 0.8312, 0.9984], ["Ga", 0.496, 0.0032, 0.9976], ["Ga", 0.6596, 0.3314, 0.9993], ["Ga", 0.8293, 0.6588, 0.9987], ["Ga", 0.8344, 0.1758, 0.9996], ["N", 0.1717, 0.6731, 0.0139], ["N", 0.3312, 0.0014, 0.0139], ["N", 0.1668, 0.1702, 0.0146], ["N", 0.3343, 0.5059, 0.0152], ["N", 0.5061, 0.8383, 0.0112], ["N", 0.5002, 0.3356, 0.0157], ["N", 0.6713, 0.6693, 0.0151], ["N", 0.8356, 0.0062, 0.0119], ["N", 0.6636, 0.167, 0.0134], ["N", 0.8373, 0.4955, 0.0122], ["N", 0.9945, 0.8351, 0.012], ["N", 0.005, 0.3343, 0.0141], ["Ga", 0.1678, 0.668, 0.055], ["Ga", 0.3335, 0.9999, 0.0547], ["Ga", 0.1663, 0.1668, 0.0552], ["Ga", 0.3332, 0.5006, 0.0557], ["Ga", 0.5016, 0.8348, 0.0536], ["Ga", 0.5003, 0.3334, 0.0559], ["Ga", 0.6677, 0.6676, 0.0554], ["Ga", 0.834, 0.001, 0.0537], ["Ga", 0.6657, 0.1664, 0.0543], ["Ga", 0.8333, 0.4991, 0.0542], ["Ga", 0.9989, 0.8339, 0.0538], ["Ga", 0.0004, 0.3327, 0.055], ["N", 0.0, 0.5, 0.0683], ["N", 0.1667, 0.8333, 0.0683], ["N", 0.0, 0.0, 0.0683], ["N", 0.1667, 0.3333, 0.0683], ["N", 0.3333, 0.6667, 0.0683], ["N", 0.3333, 0.1667, 0.0683], ["N", 0.5, 0.5, 0.0683], ["N", 0.6667, 0.8333, 0.0683], ["N", 0.5, 0.0, 0.0683], ["N", 0.6667, 0.3333, 0.0683], ["N", 0.8333, 0.6667, 0.0683], ["N", 0.8333, 0.1667, 0.0683], ["Ga", 0.0, 0.5, 0.1096], ["Ga", 0.1667, 0.8333, 0.1096], ["Ga", 0.0, 0.0, 0.1096], ["Ga", 0.1667, 0.3333, 0.1096], ["Ga", 0.3333, 0.6667, 0.1096], ["Ga", 0.3333, 0.1667, 0.1096], ["Ga", 0.5, 0.5, 0.1096], ["Ga", 0.6667, 0.8333, 0.1096], ["Ga", 0.5, 0.0, 0.1096], ["Ga", 0.6667, 0.3333, 0.1096], ["Ga", 0.8333, 0.6667, 0.1096], ["Ga", 0.8333, 0.1667, 0.1096], ["N", 0.1667, 0.6667, 0.1231], ["N", 0.3333, 1.0, 0.1231], ["N", 0.1667, 0.1667, 0.1231], ["N", 0.3333, 0.5, 0.1231], ["N", 0.5, 0.8333, 0.1231], ["N", 0.5, 0.3333, 0.1231], ["N", 0.6667, 0.6667, 0.1231], ["N", 0.8333, 1.0, 0.1231], ["N", 0.6667, 0.1667, 0.1231], ["N", 0.8333, 0.5, 0.1231], ["N", 0.0, 0.8333, 0.1231], ["N", 1.0, 0.3333, 0.1231], ["Ga", 0.1667, 0.6667, 0.1644], ["Ga", 0.3333, 1.0, 0.1644], ["Ga", 0.1667, 0.1667, 0.1644], ["Ga", 0.3333, 0.5, 0.1644], ["Ga", 0.5, 0.8333, 0.1644], ["Ga", 0.5, 0.3333, 0.1644], ["Ga", 0.6667, 0.6667, 0.1644], ["Ga", 0.8333, 1.0, 0.1644], ["Ga", 0.6667, 0.1667, 0.1644], ["Ga", 0.8333, 0.5, 0.1644], ["Ga", 0.0, 0.8333, 0.1644], ["Ga", 1.0, 0.3333, 0.1644], ["N", 0.0, 0.5, 0.1779], ["N", 0.1667, 0.8333, 0.1779], ["N", 0.0, 0.0, 0.1779], ["N", 0.1667, 0.3333, 0.1779], ["N", 0.3333, 0.6667, 0.1779], ["N", 0.3333, 0.1667, 0.1779], ["N", 0.5, 0.5, 0.1779], ["N", 0.6667, 0.8333, 0.1779], ["N", 0.5, 0.0, 0.1779], ["N", 0.6667, 0.3333, 0.1779], ["N", 0.8333, 0.6667, 0.1779], ["N", 0.8333, 0.1667, 0.1779], ["Ga", 0.0, 0.5, 0.2192], ["Ga", 0.1667, 0.8333, 0.2192], ["Ga", 0.0, 0.0, 0.2192], ["Ga", 0.1667, 0.3333, 0.2192], ["Ga", 0.3333, 0.6667, 0.2192], ["Ga", 0.3333, 0.1667, 0.2192], ["Ga", 0.5, 0.5, 0.2192], ["Ga", 0.6667, 0.8333, 0.2192], ["Ga", 0.5, 0.0, 0.2192], ["Ga", 0.6667, 0.3333, 0.2192], ["Ga", 0.8333, 0.6667, 0.2192], ["Ga", 0.8333, 0.1667, 0.2192], ["N", 0.1667, 0.6667, 0.2327], ["N", 0.3333, 1.0, 0.2327], ["N", 0.1667, 0.1667, 0.2327], ["N", 0.3333, 0.5, 0.2327], ["N", 0.5, 0.8333, 0.2327], ["N", 0.5, 0.3333, 0.2327], ["N", 0.6667, 0.6667, 0.2327], ["N", 0.8333, 1.0, 0.2327], ["N", 0.6667, 0.1667, 0.2327], ["N", 0.8333, 0.5, 0.2327], ["N", 0.0, 0.8333, 0.2327], ["N", 1.0, 0.3333, 0.2327], ["H", 0.3333, 1.0, 0.2543], ["H", 0.1667, 0.1667, 0.2543], ["H", 0.3333, 0.5, 0.2543], ["H", 0.5, 0.8333, 0.2543], ["H", 0.6667, 0.6667, 0.2543], ["H", 0.6667, 0.1667, 0.2543], ["H", 0.8333, 0.5, 0.2543], ["H", 0.0, 0.8333, 0.2543], ["H", 1.0, 0.3333, 0.2543], ["N", 0.9728, 0.6749, 0.6746], ["Si", 0.6751, 0.5099, 0.6391], ["N", 0.0883, 0.4077, 0.8009], ["O", 0.6504, 0.7943, 0.8721], ["O", 0.675, 0.2621, 0.7136], ["O", 0.1177, 0.9663, 0.8334], ["O", 0.0615, 0.1775, 0.7387], ["O", 0.6595, 0.3566, 0.6307], ["N", 0.002, 0.9233, 0.6995], ["O", 0.1876, 0.689, 0.7009], ["O", 0.9542, 0.7838, 0.771], ["N", 0.8486, 0.7848, 0.9113], ["N", 0.4531, 0.0662, 0.7469], ["La", 0.7337, 0.0905, 0.8612], ["Si", 0.5744, 0.6171, 0.7959], ["Si", 0.7231, 0.7029, 0.8838], ["O", 0.6669, 0.8162, 0.7097], ["O", 0.6418, 0.822, 0.631], ["La", 0.2672, 0.1686, 0.735], ["O", 0.5822, 0.2863, 0.7918], ["N", 0.3338, 0.1906, 0.9616], ["Si", 0.1898, 0.1969, 0.9482], ["O", 0.1202, 0.871, 0.8915], ["O", 0.0433, 0.0642, 0.9596], ["La", 0.4004, 0.3316, 0.6676], ["Si", 0.5431, 0.1423, 0.8946], ["La", 0.199, 0.9322, 0.6708], ["Si", 0.185, 0.0907, 0.8088], ["O", 0.117, 0.7881, 0.6287], ["N", 0.6161, 0.32, 0.9596], ["O", 0.6598, 0.5221, 0.6726], ["La", 0.8424, 0.4193, 0.9371], ["La", 0.9544, 0.7215, 0.8192], ["O", 0.9061, 0.4945, 0.8192], ["La", 0.638, 0.0881, 0.786], ["O", 0.2167, 0.5559, 0.7455], ["O", 0.6647, 0.6192, 0.7689], ["Si", 0.5253, 0.1157, 0.7147], ["O", 0.3836, 0.9278, 0.7971], ["La", 0.2671, 0.6512, 0.7988], ["N", 0.3371, 0.215, 0.824], ["Si", 0.4571, 0.3162, 0.7994], ["O", 0.8562, 0.0642, 0.8957], ["La", 0.5068, 0.4485, 0.9407], ["O", 0.545, 0.9017, 0.8369], ["O", 0.5834, 0.0151, 0.7], ["Si", 0.9605, 0.7351, 0.8919], ["La", 0.8869, 0.9432, 0.7458], ["N", 0.4759, 0.0162, 0.9573], ["Si", 0.0045, 0.593, 0.7005], ["O", 0.4898, 0.3811, 0.7182], ["La", 0.9985, 0.334, 0.7417], ["Si", 0.4982, 0.8198, 0.6401], ["O", 0.4267, 0.7799, 0.7278], ["Si", 0.2568, 0.7063, 0.7322], ["O", 0.1489, 0.8234, 0.9617], ["O", 0.3575, 0.6841, 0.6275], ["O", 0.7557, 0.0333, 0.758], ["O", 0.9749, 0.6008, 0.9012], ["La", 0.047, 0.0572, 0.8835], ["O", 0.4596, 0.193, 0.9153], ["O", 0.1705, 0.7198, 0.8383], ["O", 0.3058, 0.1313, 0.6357], ["Si", 0.9762, 0.6415, 0.6403], ["La", 0.2679, 0.8129, 0.9293], ["N", 0.2204, 0.0356, 0.7782], ["La", 0.7825, 0.2822, 0.662], ["O", 0.2969, 0.4338, 0.6931], ["O", 0.5401, 0.1693, 0.8614], ["N", 0.207, 0.7947, 0.7548], ["O", 0.8312, 0.1672, 0.6331], ["O", 0.6446, 0.7414, 0.8195], ["La", 0.8121, 0.7854, 0.6724], ["N", 0.2103, 0.3575, 0.9598], ["O", 0.0646, 0.138, 0.8046], ["Si", 0.1923, 0.4955, 0.9483], ["O", 0.2094, 0.212, 0.9139], ["La", 0.194, 0.5073, 0.6601], ["O", 0.0528, 0.494, 0.9624], ["N", 0.3787, 0.6125, 0.8475], ["N", 0.0892, 0.9072, 0.7205], ["O", 0.9817, 0.4346, 0.6939], ["Si", 0.3181, 0.9633, 0.7691], ["La", 0.6882, 0.4232, 0.7488], ["Si", 0.0394, 0.7675, 0.7447], ["O", 0.8268, 0.2072, 0.9612], ["N", 0.8286, 0.6474, 0.6279], ["La", 0.3316, 0.9581, 0.8461], ["O", 0.1897, 0.5226, 0.9146], ["La", 0.3761, 0.3983, 0.8587], ["O", 0.4072, 0.1168, 0.6932], ["Si", 0.9162, 0.37, 0.8043], ["O", 0.2112, 0.3553, 0.6324], ["N", 0.9837, 0.4962, 0.6327], ["Si", 0.4697, 0.1644, 0.9506], ["Si", 0.7964, 0.7556, 0.9455], ["O", 0.3977, 0.346, 0.7702], ["O", 0.4707, 0.7798, 0.6738], ["N", 0.9441, 0.5988, 0.7326], ["Si", 0.5473, 0.8558, 0.7035], ["O", 0.3224, 0.6458, 0.9605], ["N", 0.8524, 0.7081, 0.8632], ["Si", 0.5409, 0.7543, 0.8444], ["O", 0.8351, 0.3321, 0.7735], ["O", 0.4727, 0.9713, 0.8966], ["La", 0.4426, 0.5423, 0.7341], ["O", 0.5304, 0.4759, 0.8153], ["Si", 0.0453, 0.2595, 0.8216], ["La", 0.1274, 0.5219, 0.8664], ["O", 0.4452, 0.6263, 0.7823], ["N", 0.707, 0.8259, 0.9586], ["O", 0.5909, 0.5527, 0.8943], ["N", 0.7941, 0.6172, 0.9592], ["O", 0.5303, 0.4998, 0.6278], ["N", 0.1214, 0.294, 0.8544], ["La", 0.7027, 0.0182, 0.935], ["O", 0.7074, 0.2164, 0.9043], ["O", 0.4961, 0.961, 0.6319], ["N", 0.8635, 0.2131, 0.822]]}, "definitions": "The barrier for holes is the channel's valence edge less the insulator's, and that for electrons is the insulator's conduction edge less the channel's. By our own rule, the glass's valence edge passes over one filled level for every 20 anions, which in oxides usually puts it 0.2 to 0.7 eV under the highest, and with nitrogen can put it further. Its conduction edge passes over up to as many empty levels that are spread over fewer than ten atoms.", "run_times": ["r²SCAN and HSE06 on the channel's crystal (4 atoms): 11 s on 16 vCPUs (Intel Xeon).", "melt, quench and vibrations of the glass with PET-MAD, 6 runs (106 atoms): 1,313 to 2,566 s each on 4 vCPUs (AMD EPYC, Intel Xeon).", "r²SCAN relaxation of the glass in the DFT code, 6 runs (106 atoms): 269 to 445 s each on 16 vCPUs (AMD EPYC, Intel Xeon).", "levels of the glass in the DFT code, once with HSE06 and twice with dielectric-dependent PBE0, 6 runs (106 atoms): 243 to 500 s each on 16 vCPUs (AMD EPYC, Intel Xeon).", "melt and quench of the insulator on the channel with PET-MAD, 10 runs (287 atoms): 1,179 to 2,441 s each on 16 vCPUs (AMD EPYC).", "r²SCAN relaxation of the stack in the DFT code, 10 runs (377 atoms): 474 to 2,913 s each on 16 vCPUs (AMD EPYC, Intel Xeon)."]}